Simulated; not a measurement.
{"formula": "C11H14Cl2F4N2OOs", "space_group": "P-1", "property": "magnetic ground state among collinear orders", "method": {"name": "r²SCAN+rVV10", "program": "dft", "known_error": "On insulators without a U in our tests, it told rightly whether a magnet has a net moment or is an antiferromagnet in 124 of 135, missed measured ordered moments by 0.4 μB on average, and gave an order to 9 of 22 that really have none. Its competing phases and elements may have used any of our builds. Put on one zero, their energies agreed within 0.13 meV per atom in nine of ten, but about one magnetic run in fifty ended in another state."}, "notes": ["The moments are spins alone, and a site's is that within a sphere whose radius is about 0.4 of its atom's shortest bond.", "A label such as Os1 counts that element's sites, in the structure's order.", "The values with spin–orbit coupling rest on a further run, with no atom moved and the spins started along c. All the others leave it out.", "Without a U, the gap in r²SCAN+rVV10 of a compound with moments on an open d shell can be several times too narrow.", "The magnetic orders were compared without spin–orbit coupling, which is strong on Os, and can change which is lowest."], "caution": "Some of these results are doubtful; see the notes after them.", "values": {"magnetic_order": "ferromagnetic", "kind_of_order_is_decided_in_this_method": false, "net_moment_μB_per_formula_unit": 2.0, "magnetisation_T": 0.066, "site_moments_μB": {"Os1": 0.98, "Os2": 0.97, "F1": 0.1, "F2": 0.04, "F3": 0.12, "F4": 0.03}, "with_spin_orbit": {"sizes_of_spin_moments_μB": {"Os": 0.92}, "net_spin_moment_μB_per_formula_unit": 1.9}, "without_it_on_the_same_k_points": {"sizes_of_spin_moments_μB": {"Os": 0.98}, "net_spin_moment_μB_per_formula_unit": 2.0}, "list_of_orders": [{"order": "spins opposed in all of the Os1–Os2 pairs at 6.82 Å, all at 7.40 Å and none of the Os1–Os1 pairs at 7.73 Å", "energy_meV_per_magnetic_atom": -0.1}, {"order": "spins opposed in all of the Os1–Os2 pairs at 6.82 Å, none at 7.40 Å and none of the Os1–Os1 pairs at 7.73 Å", "energy_meV_per_magnetic_atom": -0.1}, {"order": "spins opposed in half of the Os1–Os2 pairs at 6.82 Å, half at 7.40 Å and none of the Os1–Os1 pairs at 7.73 Å", "energy_meV_per_magnetic_atom": 0.0}, {"order": "parallel spins", "energy_meV_per_magnetic_atom": 0}]}, "structure": {"cell": {"a": 7.73, "b": 9.832, "c": 10.342, "alpha": 83.4, "beta": 67.66, "gamma": 74.84}, "sites": [["N", "2i", 0.1706, 0.1764, 0.3569], ["N", "2i", 0.2867, 0.3148, 0.1498], ["H", "2i", 0.0175, 0.2896, 0.8187], ["H", "2i", 0.0018, 0.2964, 0.2464], ["H", "2i", 0.0782, 0.3954, 0.3402], ["H", "2i", 0.1643, 0.3751, 0.7312], ["H", "2i", 0.133, 0.3208, 0.0218], ["H", "2i", 0.1713, 0.297, 0.5087], ["H", "2i", 0.1771, 0.0472, 0.2087], ["H", "2i", 0.2609, 0.0857, 0.6503], ["H", "2i", 0.259, 0.6665, 0.9373], ["H", "2i", 0.2694, 0.8267, 0.338], ["H", "2i", 0.3103, 0.8455, 0.5625], ["H", "2i", 0.2798, 0.6468, 0.1749], ["H", "2i", 0.4122, 0.3445, 0.8042], ["H", "2i", 0.4528, 0.3114, 0.2689], ["Os", "1a", 0, 0, 0], ["Os", "1h", 0.5, 0.5, 0.5], ["C", "2i", 0.1196, 0.3036, 0.2763], ["C", "2i", 0.1936, 0.1905, 0.4776], ["C", "2i", 0.1983, 0.0485, 0.3061], ["C", "2i", 0.2442, 0.0727, 0.5535], ["C", "2i", 0.2488, 0.9284, 0.3791], ["C", "2i", 0.2713, 0.9398, 0.5043], ["C", "2i", 0.2705, 0.3244, 0.0236], ["C", "2i", 0.3898, 0.668, 0.9515], ["C", "2i", 0.4024, 0.6587, 0.0827], ["C", "2i", 0.4264, 0.3378, 0.905], ["C", "2i", 0.4522, 0.3185, 0.1641], ["O", "2i", 0.0356, 0.3853, 0.8017], ["Cl", "2i", 0.2363, 0.56, 0.4285], ["Cl", "2i", 0.319, 0.0208, 0.8914], ["F", "2i", 0.0499, 0.8481, 0.8795], ["F", "2i", 0.06, 0.8731, 0.1473], ["F", "2i", 0.3478, 0.6098, 0.6633], ["F", "2i", 0.4058, 0.3341, 0.6]], "relaxed_in": "r²SCAN+rVV10", "starting_structure": "a measured one from the Crystallography Open Database"}, "ground_state": {"method": "r²SCAN+rVV10", "program": "dft", "energy_above_hull_meV_per_atom": 245}, "notes_on_the_results": {"notes": ["By their coarse meshes of k-points, the list's energies can be several meV off.", "The lowest orders that were compared lie within 1 meV per magnetic atom of each other, so in this method the crystal would order only below about 10 K, if at all, unless other pairs of spins couple more strongly.", "Its volume ends 5% smaller than in the measured structure from which it began. The calculation leaves out thermal and zero-point expansion.", "The magnetic order is undecided, since the lowest states are too close to rank with confidence. One of them has opposed spins and no net moment, and the values are for another.", "No state is clearly lower than this one, of those found from 11 collinear starts. The list's distances and energies, per Os, are from rougher runs with fewer k-points, on the structure relaxed from parallel spins. With the full k-points, and relaxed only where that promised a gain, the best other state lies 0.1 meV per Os lower. That is so slight that parallel spins are shown by convention. The list leaves out further states, from 0.0 up."]}}